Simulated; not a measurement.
{"material": "amorphous Al₆₁Hf₁₈Si₁₄Zr₇ oxide", "family": "amorphous high-κ oxides", "design": {"base": "Al", "second": "Si", "second_percent": 14, "third": "Hf", "third_percent": 18, "fourth": "Zr", "fourth_percent": 7, "nitrogen": 0}, "nominal_atomic_percent": {"Al": 22.63, "Hf": 6.68, "O": 62.89, "Si": 5.19, "Zr": 2.6}, "method": "The learned potential PET-MAD-S 1.6 cooled 6 melts of about 99 atoms (starting temperature 2900 to 3800 K) at 65 to 84 K/ps, with its pressure corrected to DFT's, to 45% of their starting temperature, and then to 300 K in a few ps. r²SCAN+rVV10 then relaxed each glass's atoms and volume at 0 K. Springs kept the hot anions from pairing. So fast a quench leaves more disorder than a real glass has, and the composition may really crystallise or unmix. VASP then calculated the cells in r²SCAN+rVV10 at one k-point, without spin. A learned potential proposes how the ions follow a strain or a field, and directions in which it slides are pinned. That can leave one cell's modulus a fifth too high. The moduli are Voigt's averages, an upper bound. Neighbours are counted within 1.32 times the cation's usual distance to its three nearest anions, and their means are over the cations. The mean bond length averages each kind of bond's median. The formation energy is from the elements' crystals and molecules, with no correction. The electrons' responses are plain r²SCAN's. The spectrum is of independent electrons on a finer mesh, with the empty bands raised by HSE06's shift. Tauc's line is fitted where α is 30,000 to 200,000 per cm, and no gap is given where it ends well below the cells' lowest transitions. The index is at 633 nm, from ε∞ in a finite field, with that spectrum's dispersion.", "check_against_measurements": {"summary": "Against measurements on dense films and bulk glasses of oxides and oxynitrides, this method's mean error, and its root-mean-square error in a change, were: density 1% low and 5% (45 cases); Young's modulus 18% low and 21% (29 cases); index 1% high and 3% (34 cases); dielectric constant κ 3% low and 37% (76 cases); Tauc gap 13% low and 23% (31 cases, and 1 with no value). Over amorphous materials of all sorts, they were 1% high and 2% for 50 bond lengths, and 1% high and 13% for 53 coordination numbers. No formation energy or thermal conductivity was compared.", "properties": {"density": {"bar": "met", "least_change_taken_as_resolved": "12%"}, "Young's modulus": {"bar": "missed, with an error in a change of 21% (23% among films), against a bar of 11% and 64% for predicting no change", "least_change_taken_as_resolved": "26%"}, "refractive index": {"bar": "missed, with an error in a change of 4.1% among films, against a bar of 3.5% and 19% for predicting no change", "least_change_taken_as_resolved": "7%"}, "dielectric constant κ": {"bar": "missed, with an error in a change of 37% (45% among films), against a bar of 15% and 90% for predicting no change", "least_change_taken_as_resolved": "57%"}, "Tauc gap": {"bar": "missed, with an error in a change of 23%, against a bar of 9% and 39% for predicting no change", "least_change_taken_as_resolved": "26%"}, "mean bond length": {"bar": "missed, with an error in a change of 2.7% among films, against a bar of 2% and 22% for predicting no change", "least_change_taken_as_resolved": "4%"}, "mean coordination number": {"bar": "missed, with an error in a change of 13% (15% among films), against a bar of 10% and 69% for predicting no change", "least_change_taken_as_resolved": "17%"}}}, "density_g_per_cm3": {"mean": 4.744, "standard_error": 0.078, "cells": 6}, "youngs_modulus_gpa": {"mean": 144.312, "standard_error": 6.2, "cells": 6}, "refractive_index": {"mean": 1.792, "standard_error": 0.014, "cells": 4}, "static_dielectric_constant": {"mean": 11.853, "standard_error": 0.842, "cells": 4}, "tauc_gap_ev": {"mean": 5.779, "standard_error": 0.091, "cells": 4}, "mean_coordination": {"mean": 5.032, "standard_error": 0.057, "cells": 6}, "mean_bond_length_angstrom": {"mean": 1.891, "standard_error": 0.003, "cells": 6}, "formation_energy_ev_per_atom": {"mean": -3.301, "standard_error": 0.011, "cells": 6}, "neighbours": {"Al": {"O": {"number": 4.754, "median_distance_angstrom": 1.822}}, "Hf": {"O": {"number": 6.25, "median_distance_angstrom": 2.109}}, "O": {"Al": {"number": 1.708, "median_distance_angstrom": 1.822}, "Hf": {"number": 0.67, "median_distance_angstrom": 2.109}, "Si": {"number": 0.338, "median_distance_angstrom": 1.638}, "Zr": {"number": 0.252, "median_distance_angstrom": 2.124}}, "Si": {"O": {"number": 4.065, "median_distance_angstrom": 1.638}}, "Zr": {"O": {"number": 6.267, "median_distance_angstrom": 2.124}}}, "spectrum": {"note": "Near and below the gap it includes the defect states that so fast a quench leaves.", "photon_energy_ev": [4.8, 5.3, 5.8, 6.3, 6.8, 7.3, 7.8, 8.3, 8.8], "epsilon_2": [0.0, 0.001, 0.033, 0.185, 0.595, 1.206, 1.815, 2.33, 2.547]}, "notes_on_the_results": {"remarks": ["HSE06's highest filled and lowest empty levels at Γ, which may be a defect's, lie 5.95, 5.38, 5.34, 5.08 eV apart in the cells. It puts the six levels on each side of the gap 1.20 eV further apart, on average, than r²SCAN does.", "Tauc's line is fitted to the cells' mean r²SCAN spectrum of independent electrons, raised by that much, where α is 30,000 to 200,000 cm⁻¹. α first reaches 10,000 cm⁻¹ at 6.05 eV and 100,000 cm⁻¹ at 6.85 eV.", "The cells' own indices are 1.828, 1.770, 1.768, 1.801, and those cells' mean density is 4.709 g/cm³."]}, "run_times": ["melt and quench on the learned potential PET-MAD-S 1.6, 6 runs (97 to 102 atoms): 2,892 to 3,184 s each on 4 vCPUs (Intel Xeon).", "r²SCAN+rVV10 relaxation in VASP, 6 runs (97 to 102 atoms): 202 to 645 s each on 16 vCPUs (AMD EPYC, Intel Xeon).", "r²SCAN response to a field in VASP, 4 runs (97 to 102 atoms): 806 to 1,611 s each on 16 vCPUs (AMD EPYC).", "r²SCAN+rVV10 force constants in VASP, 4 runs (97 to 102 atoms): 465 to 637 s each on 16 vCPUs (AMD EPYC).", "r²SCAN+rVV10 elastic constants in VASP, 6 runs (97 to 102 atoms): 567 to 1,081 s each on 16 vCPUs (AMD EPYC, Intel Xeon).", "HSE06 levels in VASP, 4 runs (97 to 102 atoms): 89 to 196 s each on 16 vCPUs (AMD EPYC, Intel Xeon).", "r²SCAN optical spectrum in VASP, 4 runs (97 to 102 atoms): 365 to 687 s each on 16 vCPUs (AMD EPYC, Intel Xeon)."]}